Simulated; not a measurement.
{"formula": "CrCl2", "space_group": "Pnnm", "property": "relaxed structure and ground state", "method": {"name": "MS2", "program": "VASP 6.6.1", "in_general": "The crystal is relaxed with density functional theory in VASP, a plane-wave PAW code, using MS2, a meta-GGA functional, with spin. DFT starts from a learned potential's guess (PET-MAD or PET-OMat) where that lies near the starting structure, and from the starting structure too where the guess goes far. A few collinear magnetic orders are tried wherever a moment survives, and the relaxation keeps the starting symmetry unless such an order lowers it. All this is at 0 K, for perfectly ordered crystals, without zero-point energy, spin–orbit coupling, a Hubbard U or long-range dispersion forces. VASP gives the energies, forces and stresses, and our own optimiser moves the atoms and the cell, with the stress corrected for the finite cutoff. In our tests, runs on one structure settled in states up to 0.17 eV per atom apart, and volumes were up to 8% too small."}, "values": {"volume_Å3_per_atom": 23.71, "density_g_per_cm3": 2.87, "formation_energy_eV_per_atom": -1.169, "band_gap_eV": 1.78, "least_direct_gap_eV": 1.86, "magnetic_order": "antiferromagnetic", "net_spin_moment_μB_per_formula_unit": 0.0, "largest_atomic_spin_moment_μB": 3.36}, "structure": {"cell": {"a": 6.108, "b": 6.769, "c": 3.441}, "sites": [["Cr", "2a", 0, 0, 0], ["Cl", "4g", 0.2807, 0.3611, 0]], "relaxed_in": "MS2", "starting_structure": "a measured one from the Crystallography Open Database", "before_relaxation": {"space_group": "Pnnm", "cell": {"a": 5.957, "b": 6.621, "c": 3.48}, "sites": [["Cr", "2a", 0, 0, 0], ["Cl", "4g", 0.27, 0.359, 0]]}}, "measured": ["Measured at an unlisted temperature: a = 5.957 Å, b = 6.621 Å and c = 3.480 Å (Tracy et al., Acta Crystallographica 14, 927, 1961; COD 2310476). The relaxed volume is 3.6% larger. In the measured cell, the relaxed fractional coordinates put every atom within 0.07 Å of its measured place."], "notes_on_the_results": {"notes": ["Relaxed CrCl₂: space group Pnnm, 6 atoms in the primitive cell, 23.71 Å³ per atom, 2.87 g/cm³", "Neighbours: Cr has 6 Cl (4 at 2.37 and 2 at 2.99 Å) [CrCl₆ octahedron, uneven bonds]. Cl has 3 Cr (2 at 2.37 and 1 at 2.99 Å, the nearest two 93° apart). The shortest Cr–Cr distance is 3.44 Å.", "The strongest bonds, judged by their lengths, form chains, and the shortest contact between those is Cr–Cl at 2.99 Å.", "Formation energy: −1.169 eV per atom, from antiferromagnetic bcc Cr (space group Im-3m) and Cl₂ molecules.", "Magnetism: antiferromagnetic, with no net moment. Spins are opposed in all of the Cr–Cr pairs at 3.44 Å and in half at 4.87 Å. The spins form alternating (011) layers, 3.1 Å apart. The moments within atomic spheres, whose radii are about 0.4 of each atom's shortest bond and so grow with it, are Cr ±3.36 μB.", "This is the lowest state found from 14 collinear starts. On the structure relaxed from parallel spins, rougher runs with fewer k-points give the states these energies in meV per Cr, by the share of Cr–Cr pairs that are opposed: all at 3.48 Å, half at 4.88 Å, half at 6.12 Å and all at 6.75 Å, −10.5; all at 3.48 Å, half at 4.88 Å, all at 6.12 Å and all at 6.75 Å, −10.4; all at 3.48 Å, half at 4.88 Å, half at 6.12 Å and half at 6.75 Å, −10.3; this order (all at 3.48 Å, half at 4.88 Å, none at 6.12 Å and all at 6.75 Å), −10.2; parallel, 0. With each relaxed and with the full k-points, this state lies 11.9 meV per Cr below parallel spins. The order that is lowest in the list ends 0.2 meV per Cr above this one. The list leaves out further states, from −9.8 up.", "This order strains the crystal by up to 0.7%, which is averaged out in the structure above.", "Band gap (MS2): 1.78 eV, indirect. The least direct gap is 1.86 eV. That is in the zone of the magnetic cell, which is twice as large as the crystal's primitive cell and folds its bands."]}, "run_times": {"this_calculation": ["VASP, MS2 single point, 16 runs (spin-polarised, light settings): from 2.0 min (6 atoms, 45 k-points) to 6.0 min (12 atoms, 3×3×3 k-mesh) on 4 vCPUs (AMD EPYC), summing to 64 min.", "VASP, MS2 single point, 5 runs (24 atoms, spin-polarised, light settings): from 4.9 min (8 k-points) to 11 min (12 k-points) on 16 vCPUs (AMD EPYC), summing to 37 min.", "The learned potential PET-OMat, finite-difference Hessian to precondition DFT's relaxation, 6 runs: from 6 s (12 atoms) to 9 s (24 atoms) on 4 vCPUs (AMD EPYC), summing to 45 s.", "VASP, MS2 relaxation, 4 runs (spin-polarised): from 7.5 min (6 atoms, 32 k-points, 5 steps) to 21 min (12 atoms, 16 k-points, 4 steps) on 16 vCPUs, summing to 45 min.", "VASP, MS2 relaxation, 3 runs (spin-polarised): from 16 min (12 atoms, 96 k-points, 3 steps) to 63 min (24 atoms, 48 k-points, 3 steps) on 32 vCPUs (AMD EPYC), summing to 2.2 h.", "VASP, MS2 single point with band energies (12 atoms, 96 k-points, bands at 141 k-points, spin-polarised): 40 min on 16 vCPUs (AMD EPYC).", "Together these used 107 vCPU-hours."]}}